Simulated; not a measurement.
{"what": "The least recoil energy that knocks AlF off a surface, as in sputtering and in the ion step of plasma atomic layer etching", "surface": "bare Al(110), then modified (added F: 6 in the cell, or 6.7 per nm²)", "kick": "It's given to the group AlF, led by its Al, with ligands that it shared with its neighbours, along the outward normal. All its atoms get the same velocity, whereas a real collision usually hits one. Of a recoil of the Al alone, only 59% would be the motion of the group as a whole, so its threshold could be quite different.", "series": "Other records change the material, its ending, the modifier, its coverage, the kicked atoms or the angle.", "method": "Born–Oppenheimer molecular dynamics in plane-wave PAW DFT, with r²SCAN in VASP, a cutoff of 400 eV and no dipole correction. It has a shifted 2×2 mesh, Gaussian smearing of 0.2 eV, whose free energy it follows, and the PAW files Al and F.", "search": "The kicked atoms are given one common velocity, and the rest start still, at 0 K. Velocity Verlet moves them on VASP's forces, with no thermostat and a time step that keeps each move under about 0.1 Å. As bonds stretch, the electrons are solved again from spin-polarised starts, and a lower state is taken. A trial near the threshold then goes back to about where that state became the lower. The energy that it still gains is added to the outward motion of the kicked atoms and their ligands. A trial ends once the leading atom has turned back, or has come clear, with whatever it carries, by 2.5 Å more than the covalent radii's sum and at least 4 Å, or by 0.8 Å less once it's over the whole slab and pulled by under 0.2 eV/Å. One that does neither in 1.6 ps or 700 steps, or that nears the slab's next image, counts as not leaving. One that is clear counts as leaving if it has energy to spare. That is its kinetic energy along the normal, less the binding that remains and the numerical drift of the total energy, of which a hot molecule, or one with atoms that weren't kicked, is charged only its rise's share. The binding comes from the slab and the fragment calculated apart, each neutral and as it stands. Kicks are tried until one that takes it off and one that doesn't lie within 6%. That assumes that a stronger kick never does less, which can fail where the atom runs into others or can take them with it. Where that seemed likely, a weaker kick was tried too.", "limits": "This is one site and one direction, and counts only the first flight. What leaves is taken to be neutral, and the electrons stay in their lowest state that was found. Their total spin is free to change, which a real flight may be too quick for, and would then cost more. There are no vibrations, which would spread the threshold, and no spin–orbit coupling, which would lower it for a heavy open-shell atom. It isn't the ion energy at which sputtering begins, since an ion passes on only part of its energy, and that has to be turned outwards.", "check_against_measurements": "Three thresholds in r²SCAN were checked against electron-beam damage. A threshold's largest part is the energy to free an atom, which was checked by 24 elements' cohesive energies, without zero-point or spin–orbit terms. In r²SCAN those are a mean of 0.36 eV (6%) off, and the differences between elements 0.51 eV (25%), of which 94% have the right sign. The three thresholds meet the marks that were set beforehand, but those differences miss theirs, of 20%, so a comparison between elemental solids is rough. Al's own cohesive energy is 3.61 eV, 6.5% over the measured one (Kittel, 2005). Its bonds to other elements weren't checked.", "slab": "Al₆₄F₆, over 90 Å². The slab was cut from the bulk crystal, with 8 atomic layers. The lowest 3 are held at the bulk's places. The modified layer is the lowest, in r²SCAN+rVV10 in our DFT code, of those that learned potentials proposed after 6,696 trial structures. A plasma leaves a layer that is less ordered, and often thicker. Its lattice is r²SCAN+rVV10's, from our DFT code. Its free atoms were relaxed in r²SCAN in VASP, to a largest force of 0.04 eV/Å.", "threshold_in_r²SCAN": {"eV": 4.36, "between_eV": [4.273, 4.446], "found": "as the middle of those two kicks, to within 2.0%", "the_Al_leaves_just_above_it_as": "AlF", "ratio_to_the_frozen_removal_energy": 1.05}, "the_kicked_atoms": {"about": "In r²SCAN, before the kick. Bonds are judged by distance, up to 1.25 times the covalent radii's sum, but none is counted between a compound's cations, and only one for an H on a non-metal. Bader's charges scatter by about 0.1 e between like atoms.", "kicked_mass_Da": 46.0, "depth_of_the_Al_under_the_highest_atom_Å": 3.85, "bonds_to_the_rest_Å": {"Al–Al": [2.75, 2.75, 2.77, 2.77, 2.79, 2.82, 2.99], "F–Al": [1.82]}, "bonds_within_the_group_Å": {"Al–F": [1.83]}, "in_the_way": "Going straight, a kicked Al would pass 2.39 Å from Al 60. They're 3.25 Å apart at rest, and their covalent radii sum to 2.42.", "Bader_charges_e": {"the_kicked_Al": 0.44, "the_whole_group": -0.48, "mean_of_the_atoms_that_hold_it": {"Al": 0.39}}}, "frozen_removal_energy": {"about": "The energy to take the kicked atoms far away with every atom frozen, theirs and the slab's, as single points on the r²SCAN structure. The slab and the free atoms are each neutral, and each the lowest that a few starting spins led to. The other methods start from r²SCAN's electronic states, and only rVV10 has long-range dispersion. Nothing relaxes, so it's more than a desorption energy.", "eV": {"r²SCAN": 4.17, "r²SCAN+rVV10": 4.38, "PBEsol": 3.98, "RPBE": 3.05}, "the_methods": "agree that it costs energy", "spread_eV": 1.32, "spread_%_of_r²SCAN's": 31.7, "moments_in_r²SCAN_μB": {"free AlF": 0, "the slab that is left": 0.0}}, "trials_in_r²SCAN": [{"kick_eV": 4.273, "outcome": "the Al turned back", "after_fs": 447, "steps_calculated": 141, "highest_rise_of_the_group's_centre_Å": 3.54, "drift_of_the_total_energy_%_of_the_kick": -0.9}, {"kick_eV": 4.446, "outcome": "AlF leaves", "after_fs": 596, "steps_calculated": 187, "highest_rise_of_the_group's_centre_Å": 5.63, "kinetic_energy_along_the_normal_eV": 0.09, "binding_that_remains_eV": 0.03, "spare_eV": 0.09, "drift_of_the_total_energy_%_of_the_kick": -0.9}, {"kick_eV": 4.627, "outcome": "AlF leaves", "after_fs": 271, "steps_calculated": 88, "highest_rise_of_the_group's_centre_Å": 4.13, "kinetic_energy_along_the_normal_eV": 0.2, "binding_that_remains_eV": 0.06, "spare_eV": 0.14, "drift_of_the_total_energy_%_of_the_kick": 0.1}, {"kick_eV": 5.121, "outcome": "AlF leaves", "after_fs": 214, "steps_calculated": 72, "highest_rise_of_the_group's_centre_Å": 4.06, "kinetic_energy_along_the_normal_eV": 0.35, "binding_that_remains_eV": 0.07, "spare_eV": 0.26, "drift_of_the_total_energy_%_of_the_kick": 0.5}, {"kick_eV": 5.684, "outcome": "AlF leaves", "after_fs": 207, "steps_calculated": 73, "highest_rise_of_the_group's_centre_Å": 4.63, "kinetic_energy_along_the_normal_eV": 0.57, "binding_that_remains_eV": 0.04, "spare_eV": 0.5, "drift_of_the_total_energy_%_of_the_kick": 0.6}, {"kick_eV": 6.139, "outcome": "AlF leaves", "after_fs": 173, "steps_calculated": 66, "highest_rise_of_the_group's_centre_Å": 4.61, "kinetic_energy_along_the_normal_eV": 0.9, "binding_that_remains_eV": 0.04, "spare_eV": 0.82, "drift_of_the_total_energy_%_of_the_kick": 0.8}], "the_slowest_flight_that_left": {"about": "In r²SCAN, after the kick of 4.446 eV. The rise, the kinetic energy and the pull are along the normal, for the centre of mass of the kicked atoms with any ligands that hung on them, less any that have broken away. Their moment is that within the PAW spheres, which hold only part of it.", "columns": ["fs", "rise_Å", "kinetic_energy_eV", "the_cell's_potential_energy_eV", "pull_back_eV_per_Å", "moment_μB"], "rows": [[13.79, 0.57, 3.59, 0.8, 2.49, 0.0], [26.03, 1.01, 2.35, 1.8, 3.08, 0.0], [47.0, 1.54, 0.98, 2.58, 1.93, 0.0], [79.69, 2.02, 0.25, 2.68, 0.83, 0.0], [128.72, 2.51, 0.34, 3.35, -0.25, 0.0], [171.22, 3.01, 0.27, 3.45, 0.29, 0.0], [226.79, 3.52, 0.15, 3.75, 0.09, 0.0], [295.44, 4.0, 0.09, 3.6, 0.03, 0.0], [383.71, 4.5, 0.06, 3.7, 0.04, 0.0], [485.05, 5.01, 0.06, 3.68, -0.03, 0.0], [576.58, 5.51, 0.08, 3.67, -0.07, 0.0]], "hardest_pull_eV_per_Å": 3.08, "at_a_rise_of_Å": 1.01, "as_AlF_comes_clear": {"angle_from_the_normal_deg": 9, "kinetic_energy_of_its_sideways_motion_eV": 0.0, "kinetic_energy_of_its_rotation_and_vibration_eV": 0.01, "kinetic_energy_of_the_slab_eV": 0.61, "largest_move_of_an_atom_of_the_slab_Å": 1.58}}, "tests_of_the_method": {"The frozen removal energy in r²SCAN on a shifted 3×4 mesh": {"eV": 4.22, "difference_eV": 0.05, "difference_%": 1.2}}, "structure": {"about": "In Å, with atoms counted from 0.", "cell": [[11.281, 0.0, 0.0], [0.0, 7.977, 0.0], [0.0, 0.0, 27.7]], "symbols": ["Al", "Al", "Al", "Al", "Al", "Al", "Al", "Al", "Al", "Al", "Al", "Al", "Al", "Al", "Al", "Al", "Al", "Al", "Al", "Al", "Al", "Al", "Al", "Al", "Al", "Al", "Al", "Al", "Al", "Al", "Al", "Al", "Al", "Al", "Al", "Al", "Al", "Al", "Al", "Al", "Al", "Al", "Al", "Al", "Al", "Al", "Al", "Al", "Al", "Al", "Al", "Al", "Al", "Al", "Al", "Al", "Al", "Al", "Al", "Al", "Al", "Al", "Al", "Al", "F", "F", "F", "F", "F", "F"], "positions": [[1.41, 1.994, 2.0], [1.41, 5.983, 2.0], [4.23, 1.994, 2.0], [4.23, 5.983, 2.0], [7.051, 1.994, 2.0], [7.051, 5.983, 2.0], [9.871, 1.994, 2.0], [9.871, 5.983, 2.0], [2.82, 3.988, 3.41], [2.82, 0.0, 3.41], [5.64, 3.988, 3.41], [5.64, 0.0, 3.41], [8.461, 3.988, 3.41], [8.461, 0.0, 3.41], [0.0, 3.988, 3.41], [0.0, 0.0, 3.41], [4.23, 5.983, 4.82], [4.23, 1.994, 4.82], [7.051, 5.983, 4.82], [7.051, 1.994, 4.82], [9.871, 5.983, 4.82], [9.871, 1.994, 4.82], [1.41, 5.983, 4.82], [1.41, 1.994, 4.82], [5.649, 0.012, 6.258], [5.642, 3.989, 6.262], [8.465, 0.006, 6.285], [8.456, 3.992, 6.226], [-0.004, 0.005, 6.231], [-0.008, 3.996, 6.249], [2.824, 0.005, 6.233], [2.819, 3.99, 6.247], [7.052, 2.009, 7.743], [7.043, 6.011, 7.722], [9.866, 1.996, 7.727], [9.864, 5.998, 7.716], [1.412, 1.99, 7.722], [1.418, 5.996, 7.706], [4.238, 1.991, 7.743], [4.237, 5.988, 7.721], [8.458, 3.987, 9.096], [8.449, 0.041, 9.191], [-0.034, 3.986, 9.125], [0.017, 0.024, 9.102], [2.808, 3.953, 9.133], [2.828, 0.028, 9.129], [5.665, 3.953, 9.159], [5.661, 0.063, 9.194], [9.839, 6.056, 10.578], [9.88, 1.965, 10.604], [1.367, 5.985, 10.515], [1.434, 1.974, 10.661], [4.185, 5.944, 10.542], [4.205, 1.992, 10.834], [7.062, 5.996, 10.511], [7.095, 1.951, 10.81], [-0.005, -0.016, 11.856], [-0.039, 4.016, 11.85], [2.733, -0.124, 11.944], [2.711, 4.064, 11.947], [4.211, -2.056, 14.159], [5.698, 4.092, 11.929], [5.584, -0.166, 11.951], [8.506, 4.045, 11.838], [2.998, 4.666, 13.656], [2.995, -0.808, 13.642], [5.442, -0.821, 13.632], [4.227, -2.027, 15.799], [6.965, 0.898, 12.391], [5.439, -3.303, 13.647]], "held_atoms": [0, 1, 2, 3, 4, 5, 6, 7, 8, 9, 10, 11, 12, 13, 14, 15, 16, 17, 18, 19, 20, 21, 22, 23], "kicked_atoms": [59, 64], "direction_of_the_kick": [0, 0, 1], "moves_of_over_0.2_Å_by_the_end_of_the_trial_at_4.446_eV": {"Al 42": [-0.14, -0.09, 0.15], "Al 43": [0.01, -0.15, 0.14], "Al 44": [-0.05, 0.03, 0.22], "Al 50": [-0.02, -0.22, 0.25], "Al 55": [-0.12, -0.14, 0.22], "Al 57": [-0.05, -0.23, 0.25], "Al 59": [-0.29, -0.06, 6.5], "Al 60": [0.16, -0.27, 0.43], "Al 62": [-0.31, -0.18, 0.34], "F 64": [-1.98, -1.55, 4.4], "F 65": [-0.23, -1.47, 0.54], "F 66": [-0.24, -0.05, 0.39], "F 67": [0.45, -0.52, 0.4], "F 68": [-0.3, -0.03, 0.23], "F 69": [-0.3, -0.33, 0.02]}}, "run_times": ["r²SCAN relaxation in VASP (70 atoms): 1,031 s on 32 vCPUs (AMD EPYC).", "single point in VASP (r²SCAN), 9 runs (68 to 70 atoms): 165 to 593 s each on 32 vCPUs (AMD EPYC, Intel Xeon).", "single points of a free atom or molecule in VASP, in several spin states (r²SCAN), 6 runs (2 atoms): 36 to 42 s each on 16 vCPUs (AMD EPYC, Intel Xeon).", "a leg of a r²SCAN trajectory in VASP, 8 runs (70 atoms): 748 to 9,054 s each on 32 vCPUs (AMD EPYC, Intel Xeon).", "single points in VASP (r²SCAN, r²SCAN+rVV10, PBEsol, RPBE), 2 runs (68 to 70 atoms): 169 to 183 s each on 32 vCPUs (AMD EPYC).", "single points of a free atom or molecule in VASP, in several spin states (r²SCAN, r²SCAN+rVV10, PBEsol, RPBE) (2 atoms): 98 s on 16 vCPUs (Intel Xeon).", "r²SCAN single point in VASP, with Bader's charges by critic2 (70 atoms): 167 s on 32 vCPUs (AMD EPYC)."]}